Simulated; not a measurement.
{"formula": "TbAg3(CN)6·3H2O", "space_group": "P6_3/mcm", "property": "Bader charges", "method": {"name": "r²SCAN+rVV10, with Bader's analysis of the density", "program": "our DFT code", "known_error": "In our tests on ten compounds of lanthanides with 4f in the core, our DFT code's charge on the lanthanide was 0.03 to 0.08 e higher than VASP's, and no other element's differed by more."}, "notes": ["A Bader charge is not an oxidation state: in a salt it's usually smaller, and in an alloy it also counts how the atoms share the space.", "Our own script averages the atoms' charges, and gives any maximum of the density on a bond between two like atoms of a non-metal or metalloid to those atoms.", "The remaining notes are on the crystal's structure and ground state.", "Tb is calculated as trivalent, with its 4f electrons held in the core, so their moment and levels are left out. Its PAW file is pslibrary's, regenerated with an added f projector that was set by agreement with VASP.", "Tb's filled 4f level can really lie above the anions' bands, and narrow the gap greatly.", "r²SCAN+rVV10 puts Cu's and Ag's filled d levels too high, so such a compound's gap is typically 0.6 to 1.1 eV too narrow, and can close."], "caution": "The crystal's structure or ground state is in some doubt; see the notes after the results.", "values": {"mean_charges_e": {"Ag": 0.46, "Tb": 2.34, "C": 0.85, "O": -1.24, "N": -1.48, "H": 0.63}, "mean_basin_volumes_Å3": {"Ag": 21.8, "Tb": 13.3, "C": 12.3, "O": 16.5, "N": 18.1, "H": 2.0}}, "structure": {"cell": {"a": 6.311, "c": 18.861}, "sites": [["Ag", "6f", 0.5, 0, 0], ["Tb", "2a", 0, 0, 0.25], ["C", "12k", 0.3506, 0, 0.0961], ["O", "6g", 0.6261, 0, 0.25], ["N", "12k", 0.2669, 0, 0.1509], ["H", "12k", 0.4659, 0, 0.7088]], "relaxed_in": "r²SCAN+rVV10", "starting_structure": "a measured one from the Crystallography Open Database"}, "ground_state": {"method": "r²SCAN+rVV10", "program": "our DFT code", "energy_above_hull_meV_per_atom": 321, "magnetic_order_without_4f_moments": "none"}, "notes_on_the_results": {"notes": ["The remaining notes are on the crystal's structure and ground state.", "Its volume ends 8% smaller than in the measured structure from which it began."]}, "run_times": {"this_property": ["Our DFT code, r²SCAN+rVV10 single point with Bader charges (50 atoms, 72 k-points): 26 s on 16 vCPUs (AMD EPYC)."]}}